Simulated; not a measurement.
{"formula": "Y4AuTe3", "space_group": "Cmmm", "property": "relaxed structure and formation energy", "method": {"name": "r²SCAN+rVV10", "program": "dft", "known_error": "On compounds with a large volume per atom in our tests, it missed measured formation enthalpies by 0.06 eV per atom and volumes by 1.7% on average. Its competing phases and elements may have used one too. Put on one zero, their energies agreed within 0.13 meV per atom in nine of ten, but about one magnetic run in fifty ended in another state."}, "notes": ["A learned potential took the relaxation's first steps, and DFT finished it. No distortion of lower symmetry was looked for, except any that an order of spins or orbitals brings, so the crystal may be unstable against one.", "The values with spin–orbit coupling rest on a further run, with no atom moved. All the others leave it out.", "The hull is built from a list of measured and predicted phases of these elements, in the same method. Most of those were relaxed by a learned potential and then loosely by DFT, which in a few left the potential's cell as it was.", "In our tests the cohesive energies of 22 transition metals missed by 0.4 eV per atom on average, and a compound carries its elements' errors in proportion.", "The states at the Fermi level are averaged over about 0.1 eV.", "A label such as Y1 counts that element's sites, in the structure's order.", "The formation energy is relative to hcp Y (ferromagnetic in r²SCAN+rVV10, unlike the real metal; the moments lower that metal by about 40 meV per Y atom), fcc Au and trigonal Te.", "Our list of phases has no other structure of this formula, so none was compared."], "structure": {"cell": {"a": 8.877, "b": 12.253, "c": 4.186}, "sites": [["Y", "4g", 0.2737, 0, 0], ["Y", "4j", 0, 0.2627, 0.5], ["Au", "2c", 0.5, 0, 0.5], ["Te", "2d", 0, 0, 0.5], ["Te", "4e", 0.25, 0.25, 0]], "relaxed_in": "r²SCAN+rVV10", "before_relaxation": {"source": "a calculated one from the Alexandria database", "space_group": "Cmmm", "cell": {"a": 8.903, "b": 12.316, "c": 4.22}, "sites": [["Y", "4g", 0.2715, 0, 0], ["Y", "4j", 0, 0.2597, 0.5], ["Au", "2c", 0.5, 0, 0.5], ["Te", "2d", 0, 0, 0.5], ["Te", "4e", 0.25, 0.25, 0]]}}, "values": {"formation_energy_eV_per_atom": -1.414, "energy_above_hull_meV_per_atom": 31, "cohesive_energy_eV_per_atom": 5.0, "band_gap_eV": 0.0, "states_at_fermi_level_per_eV_per_atom": 0.62, "unenhanced_sommerfeld_coefficient_mJ_per_K2_per_mol_of_atoms": 1.46, "density_g_per_cm3": 6.82, "volume_Å3_per_atom": 28.46, "magnetic_order": "none", "formation_energy_with_spin_orbit_eV_per_atom": -1.424, "band_gap_with_spin_orbit_eV": 0.0, "states_at_fermi_level_with_spin_orbit_per_eV_per_atom": 0.57, "dimensions_of_bonding": 3, "is_polar": false, "nearest_neighbours_Å": {"Y–Au": 2.9, "Y–Te": 3.05}, "neighbours": {"Y1": "2 Au at 2.90 Å and 4 Te (2 at 3.07 and 2 at 3.21 Å)", "Y2": "1 Au at 2.91 Å and 5 Te (4 at 3.05 and 1 at 3.22 Å)", "Au": "6 Y (4 at 2.90 and 2 at 2.91 Å) [octahedron]", "Te1": "6 Y (4 at 3.21 and 2 at 3.22 Å)", "Te2": "6 Y (4 at 3.05 and 2 at 3.07 Å)"}, "lowest_mixture_of_other_formulas": [{"formula": "Y6AuTe5", "space_group": "C2/m", "share_of_atoms": 0.9, "formation_energy_eV_per_atom": -1.502, "structure_is_from": "Alexandria"}, {"formula": "YAu", "space_group": "Cmcm", "share_of_atoms": 0.1, "formation_energy_eV_per_atom": -0.939, "structure_is_from": "the Materials Project"}], "energy_above_that_mixture_meV_per_atom": 31}, "notes_on_the_results": {"notes": ["Through its 4 Te, Y1 shares edges with 5 Y, and corners with 10 Y (Y–Te–Y 81 to 180°). Through its 5 Te, Y2 shares edges with 8 Y, and corners with 9 Y (Y–Te–Y 84 to 180°). That count leaves out Au.", "The relaxed crystal is itself among the listed phases, one from Alexandria.", "No lower state came from starting with parallel or opposed spins. The first, coarse run had moments, which died in the relaxation."]}, "run_times": {"relaxation_and_ground_state": ["The learned potential PET-MAD, first guess at the structure, which DFT may not use (8 atoms): 10 s on 4 vCPUs (AMD EPYC).", "r²SCAN+rVV10 single point, 11 runs: from 4 s (8 atoms, 144 k-points, light settings) to 2.0 min (16 atoms, 72 k-points, spin-polarised, light settings) on 4 vCPUs, summing to 7.4 min.", "r²SCAN+rVV10 relaxation, 2 runs (8 atoms, 168 k-points, spin-polarised, 5 steps): 14 s each on 16 vCPUs (AMD EPYC).", "r²SCAN+rVV10 relaxation (8 atoms, 384 k-points, 4 steps): 20 s on 4 vCPUs (AMD EPYC 9R45).", "r²SCAN+rVV10 single point with band energies (8 atoms, 224 k-points, bands at 183 k-points): 22 s on 4 vCPUs (Intel Xeon 6975P-C).", "r²SCAN+rVV10 single point with density of states (8 atoms, 105 k-points, 840-point k-mesh for the density of states): 20 s on 4 vCPUs (Intel Xeon 6975P-C).", "r²SCAN+rVV10+SOC single point with density of states (8 atoms, 105 k-points, 840-point k-mesh for the density of states): 22 s on 16 vCPUs (AMD EPYC).", "Together these used 48 vCPU-minutes."]}}